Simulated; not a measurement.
{"formula": "SiS", "space_group": "Cmc2_1", "property": "lattice thermal conductivity", "of": {"temperature_K": 300}, "method": {"name": "the phonons' Boltzmann equation with three-phonon, four-phonon and isotope scattering, and wave-like tunnelling between branches, on forces from r²SCAN+rVV10", "program": "The DFT code, phono3py 4.13 and FourPhonon 1.3, with our own scripts for the force constants", "known_error": "In our test of r²SCAN+rVV10 near 300 K on 14 crystals of layers or chains, and none of molecules, it was typically a factor of 1.4 from the measured value, and mostly too high."}, "notes": ["The conductivity is a mean over directions, for the perfect lattice as it is at 0 K, whether or not that survives to this temperature.", "The force constants were fitted to the forces in 192 randomly displaced supercells, with Born charges found by perturbation theory with r²SCAN.", "Across weak bonds the value is the least sure: in three layered crystals, other random supercells moved it by 11 to 24%, and the ratio of the best direction to the worst by up to 37%.", "The strongest bonds set the cubic forces' share, which says little of a loosely held atom.", "The carriers' medians are weighted by the heat that each mode carries, and that of the free path needn't be the product of the other two. These medians follow whichever modes still carry the heat, so more scattering can raise them.", "The carriers' speed along a direction is only its part that way, and the figures that name no direction are of the mean.", "Branches are counted from the lowest at each wavevector.", "The phonons' mesh has 3,570 wavevectors, and a listed mode's share of the heat is that of all its equivalent wavevectors together. The modes nearest Γ also stand for the longer waves that the mesh misses, so their shares, and those of the lowest frequencies, depend on the mesh. The four-phonon rates are sampled at random, so the lifetime and share of a mode that is scattered mostly that way can be far off.", "Tunnelling between branches is in the conductivity, and is left out of the shares of the heat and of the medians.", "The grains' walls are taken to scatter every phonon. The values by axis within one grain include tunnelling.", "Wavevectors q are in the reciprocal axes of the conventional cell."], "caution": "The crystal's structure or ground state is in some doubt; see the notes after the results.", "values": {"conductivity_W_per_m_K": 13, "conductivity_by_axis_W_per_m_K": {"a": 20, "b": 1.1, "c": 17}, "isotopically_pure_conductivity_W_per_m_K": 13, "conductivity_in_100_nm_grains_W_per_m_K": 9.6, "conductivity_by_axis_within_one_100_nm_grain_W_per_m_K": {"a": 15, "b": 0.65, "c": 13}, "frequency_below_which_heat_is_carried_in_100_nm_grains_cm-1": {"50%": 131, "90%": 285}, "percent_of_heat_by_the_lowest_three_branches_in_100_nm_grains": 50, "lattice_thermal_diffusivity_mm2_per_s": 8.3, "isochoric_heat_capacity_MJ_per_m3_K": 1.52, "heat_carriers": {"median_free_path_nm": 22, "median_speed_km_per_s": 3.9, "median_lifetime_ps": 5.1, "percent_of_heat_capacity_that_carries_half_the_heat": 6.1}, "heat_carriers_along_the_best_direction": {"median_speed_km_per_s": 3.8, "median_lifetime_ps": 6.0, "percent_of_heat_capacity_that_carries_half_the_heat": 3.0}, "heat_carriers_along_the_worst_direction": {"median_speed_km_per_s": 1.7, "median_lifetime_ps": 30, "percent_of_heat_capacity_that_carries_half_the_heat": 0.13}, "frequency_below_which_heat_is_carried_cm-1": {"50%": 121, "90%": 261}, "percent_of_heat_by_frequency_cm-1": {"0 to 50": 15, "50 to 100": 27, "100 to 150": 24, "150 to 200": 14, "200 to 250": 9, "250 to 300": 4, "300 to 350": 3, "over 350": 4}, "percent_of_heat_by_branch": {"1": 14, "2": 16, "3": 26, "4": 11, "5": 13, "6": 10, "7 to 12": 10}, "modes_that_carry_the_most_heat": [{"branch": 2, "at": "q = (0, 0, 1/17)", "equivalent_wavevectors": 2, "frequency_cm-1": 13, "speed_km_per_s": 2.7, "lifetime_ps": 470, "percent_of_heat": 1.5}, {"branch": 3, "at": "q = (2/21, 1/5, 2/17)", "equivalent_wavevectors": 8, "frequency_cm-1": 88, "speed_km_per_s": 7.1, "lifetime_ps": 15, "percent_of_heat": 0.8}, {"branch": 4, "at": "q = (2/21, 1/5, 0)", "equivalent_wavevectors": 4, "frequency_cm-1": 83, "speed_km_per_s": 7.5, "lifetime_ps": 21, "percent_of_heat": 0.6}, {"branch": 1, "at": "q = (1/21, 0, 0)", "equivalent_wavevectors": 2, "frequency_cm-1": 12, "speed_km_per_s": 2.7, "lifetime_ps": 200, "percent_of_heat": 0.6}, {"branch": 2, "at": "q = (1/21, 0, 0)", "equivalent_wavevectors": 2, "frequency_cm-1": 16, "speed_km_per_s": 3.5, "lifetime_ps": 120, "percent_of_heat": 0.6}, {"branch": 3, "at": "q = (2/21, 2/5, 2/17)", "equivalent_wavevectors": 8, "frequency_cm-1": 90, "speed_km_per_s": 6.7, "lifetime_ps": 13, "percent_of_heat": 0.6}, {"branch": 2, "at": "q = (1/21, 1/5, 0)", "equivalent_wavevectors": 4, "frequency_cm-1": 20, "speed_km_per_s": 3.0, "lifetime_ps": 85, "percent_of_heat": 0.5}, {"branch": 3, "at": "q = (2/21, 1/5, 3/17)", "equivalent_wavevectors": 8, "frequency_cm-1": 94, "speed_km_per_s": 6.6, "lifetime_ps": 12, "percent_of_heat": 0.5}], "heat_capacity_weighted_anharmonic_linewidth_percent_of_frequency": 2.0, "cubic_forces_at_classical_thermal_displacements_percent_of_harmonic": 15, "four_phonon_percent_of_heat_carrying_phonons_scattering": 22, "tunnelling_percent_of_conductivity": 1}, "structure": {"cell": {"a": 3.315, "b": 13.579, "c": 3.934}, "sites": [["Si", "4a", 0, 0.0483, 0], ["S", "4a", 0, 0.3506, 0.4758]], "relaxed_in": "r²SCAN+rVV10", "starting_structure": "a calculated one from the Alexandria database"}, "ground_state": {"method": "r²SCAN+rVV10", "program": "dft", "energy_above_hull_meV_per_atom": 76, "magnetic_order": "none"}, "notes_on_the_results": {"notes": ["The conductivity would be 70% higher without four-phonon scattering, and 7% lower in the relaxation-time approximation. The rise without four-phonon scattering is more than those collisions' share suggests, partly since it rests on modes with little other scattering, which are sampled coarsely.", "Our own correction for the longest sound waves, which phono3py's mesh samples poorly, gives 3% of the conductivity.", "By the fitted force constants, the lowest optical mode at Γ is 59 cm⁻¹, moving the atoms mostly along c, with 53% of its kinetic energy on Si and 47% on S; and the lowest mode of the waves that double the cell, at q = (1/2, 1/2, 0), is 21 cm⁻¹, moving the atoms mostly along c, with 100% of its kinetic energy on S. Under 40 cm⁻¹ the fit can be off by tens of cm⁻¹, and can hide a weak instability. A mode can be low because its atoms are heavy, so these shares needn't show which atom is held most loosely.", "A separate calculation of its harmonic spectrum, by frozen waves, found no imaginary mode at its own wavevectors.", "The remaining notes are on the crystal's structure and ground state.", "In r²SCAN+rVV10, a gap as narrow as this crystal's is often half the real one, or less."]}, "run_times": {"this_property": ["Drawing of randomly displaced supercells: 1 s on 4 vCPUs (AMD EPYC).", "r²SCAN+rVV10 single point, 196 runs: from 5 s (16 atoms, 48 k-points) to 23 s (32 atoms, 4×4×4 k-mesh) on 16 vCPUs, summing to 33 min.", "r²SCAN DFPT permittivity and Born charges with their ground state (4 atoms, 450 k-points, further k-points of its own for the field's response): 18 s on 16 vCPUs (AMD EPYC).", "phono3py and FourPhonon, phonon Boltzmann transport with three-phonon scattering and randomly sampled four-phonon processes, after a fit of force constants to given forces (4 atoms, 3,570 three-phonon q-points): 6.6 min on 16 vCPUs (AMD EPYC).", "Together these used 11 vCPU-hours."]}}